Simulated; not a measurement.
{"formula": "La3HfSb5", "space_group": "P6_3/mcm", "property": "thermal expansion", "method": {"name": "the quasi-harmonic approximation to first order (Grüneisen's relation), by finite displacements in r²SCAN+rVV10", "program": "The DFT code for the forces and stresses, with our own scripts for the phonons and their sums", "known_error": "In our test of r²SCAN on 24 metals, mostly elements, which left out unsettled results, the mean coefficient near 300 K was typically 10% from the measured one, and nine in ten were within 27%."}, "notes": ["The values leave out spin–orbit coupling."], "values": {"mean_linear_expansion_at_300_K_1e-6_per_K": null}, "structure": {"cell": {"a": 9.622, "c": 6.354}, "sites": [["La", "6g", 0.3825, 0, 0.25], ["Hf", "2b", 0, 0, 0], ["Sb", "4d", "1/3", "2/3", 0], ["Sb", "6g", 0.7437, 0, 0.25]], "relaxed_in": "r²SCAN+rVV10", "starting_structure": "a calculated one from the Materials Project"}, "ground_state": {"method": "r²SCAN+rVV10", "program": "dft", "energy_above_hull_meV_per_atom": 0, "magnetic_order": "none"}, "notes_on_the_results": {"notes": ["The expansion isn't settled, since its modes vary too much over the zone: a set of wavevectors and a finer one give mean linear coefficients of 12.6 and 12.4 × 10⁻⁶/K, and differ by up to 7.9 along an axis. The numbers that follow may be far off, and aren't counted as results. The phonons are frozen waves at 2 special wavevectors, in supercells of up to 36 atoms, with the crystal pulled and pushed by up to 0.8%. As a check, a set that samples the zone more coarsely (one special wavevector, in a supercell of 72 atoms) gives a mean coefficient of 12.6 × 10⁻⁶/K and a mean Grüneisen parameter of 1.71, both at 300 K. Along an axis the two sets' coefficients differ by up to 7.9 × 10⁻⁶/K. Both sets were chosen by the learned potential PET-OMat, which gives 13.2 × 10⁻⁶/K for the mean coefficient at 300 K, on a structure that the potential relaxed and DFT didn't.", "At 300 K the mean linear coefficient is 12.4 × 10⁻⁶/K: 11.7 across c and 13.7 along c. The mean coefficient is 10.4 at 100 K, 12.0 at 200 K, 12.5 at 400 K, 12.5 at 500 K, 12.6 at 700 K, 12.6 at 1000 K and 12.5 at 1300 K, and averages 12.5 from 300 to 1000 K. The modes and the stiffness are kept as at 0 K, so above 300 K a real crystal's coefficient usually rises further than these do.", "At 300 K the coefficient is the mean Grüneisen parameter, 1.68, times the heat capacity, 1.44 J/(K cm³), over three times the bulk modulus, 65.1 GPa by Reuss's bound, all at the volume that zero-point motion gives at 0 K. The first two multiply to the thermal pressure coefficient, by which the pressure rises at fixed volume: 2.42 MPa/K. The full quasi-harmonic approximation, which lets the crystal soften as it swells, gives 13.3 × 10⁻⁶/K, which is no surer. Here the full approximation takes each frequency as a straight line in the strain. In our test on seven cubic crystals, a fifth to a third of its rise over the first-order value came from that simplification.", "The lowest third of the modes, at 68 cm⁻¹ on average and with 44% of their kinetic energy on Sb, have a Grüneisen parameter of 1.74, and add 4.3 × 10⁻⁶/K to the mean coefficient. For the middle third (109 cm⁻¹, 64% on Sb) those are 1.76 and 4.3, and for the highest (143 cm⁻¹, 59% on Sb) 1.61 and 3.8. In the coarser set of wavevectors the parameters differ from these by up to 0.10, and the frequencies by up to 2%. No mode at these wavevectors has a negative Grüneisen parameter.", "If the cell were held, the thermal pressure would grow by 2.38 across c and 2.48 along c, in MPa/K. The compliances that turn that into strain, at the volume of 0 K, are S₁₁ + S₁₂ = 6.54, S₁₃ = −1.55 and S₃₃ = 8.50 per TPa.", "Zero-point motion changes the static crystal's volume by +0.29%, and warming to 300 K by a further +0.88%, which makes 28.64 Å³ per atom. That takes the bulk modulus from the static crystal's 65.8 GPa to 62.8. The heat capacity at 300 K is 24.6 J/(K·mol of atoms) at constant volume, and 25.0 at constant pressure. Of each, 0.2 is the electrons'.", "The calculated modes' frequencies follow, in cm⁻¹ at the volume of 0 K, with each one's Grüneisen parameter under an even pressure in brackets. At M, which stands for 50.0% of the zone: 34 (3.12), 39 (1.64), 43 (1.23), 46 (1.49), 53 (3.25), 54 (2.06), 59 (3.16), 60 (2.13), 64 (1.58), 71 (1.40), 71 (1.50), 76 (1.79), 76 (1.46), 83 (1.80), 85 (0.80), 85 (1.32), 85 (1.74), 90 (0.60), 90 (1.41), 90 (1.60), 91 (2.12), 92 (1.48), 102 (1.33), 103 (1.75), 104 (2.84), 108 (1.59), 108 (1.55), 111 (1.93), 112 (1.87), 112 (1.94), 112 (1.95), 116 (1.72), 117 (1.99), 117 (1.73), 120 (1.84), 120 (1.40), 123 (1.98), 124 (2.29), 127 (2.09), 130 (1.69), 136 (1.69), 139 (1.96), 141 (1.05), 141 (1.66), 143 (1.34), 144 (1.65), 146 (1.58), 146 (1.71), 147 (1.79), 148 (1.63), 148 (1.65), 163 (1.28), 163 (1.31), 170 (1.35). At L, which stands for 50.0% of the zone: 2 × 55 (1.68), 2 × 59 (2.34), 2 × 61 (1.87), 2 × 69 (1.94), 2 × 75 (1.07), 2 × 75 (1.02), 2 × 80 (1.53), 2 × 81 (1.84), 2 × 89 (1.92), 2 × 98 (1.77), 2 × 102 (1.59), 2 × 107 (1.66), 2 × 107 (1.62), 2 × 110 (1.50), 2 × 114 (1.84), 2 × 115 (1.78), 2 × 116 (1.69), 2 × 124 (1.96), 2 × 124 (1.70), 2 × 127 (1.49), 2 × 129 (2.03), 2 × 143 (1.31), 2 × 144 (1.81), 2 × 145 (1.51), 2 × 152 (1.42), 2 × 157 (1.41), 2 × 158 (1.55).", "In DFT the crystal has no imaginary mode at the wavevectors that were calculated for these numbers, near the volume that zero-point motion gives it. The electrons are smeared by 0.25 eV, which can hide an instability that comes from states near the Fermi level. The crystal is stable throughout the zone in the learned potential PET-OMat, on a structure that the potential relaxed and DFT didn't. But in the learned potential PET-MAD, which relaxes the structure in place of DFT, the crystal has an imaginary mode of 19i cm⁻¹ at rest or under a slight strain. None of the distortions that DFT tried, which a separate search in learned potentials chose and which were frozen in with nothing relaxed, lowers its energy by as much as 0.3 meV per atom. If it has a very soft mode after all, so few wavevectors miss what that adds. In a metal the axes are much less sure than their mean. Left out are defects, melting and other changes of phase, and any anharmonicity beyond the modes' shift with strain.", "A separate calculation of its harmonic spectrum, by frozen waves, found no imaginary mode at its own wavevectors."]}, "run_times": {"this_property": ["The learned potential PET-MAD, relaxation, and quasi-harmonic phonons in supercells (18-atom unit cell): 3.5 min on 4 vCPUs (AMD EPYC).", "The learned potential PET-OMat, relaxation, and quasi-harmonic phonons in supercells (18-atom unit cell): 2.5 min on 4 vCPUs (AMD EPYC).", "The learned potential PET-MAD, search for soft phonons and shears in small supercells, with nothing relaxed (18-atom unit cell, 4 irreducible q-points): 31 s on 4 vCPUs (AMD EPYC).", "The learned potential PET-OMat, search for soft phonons and shears in small supercells, with nothing relaxed (18-atom unit cell, 4 irreducible q-points): 23 s on 4 vCPUs (AMD EPYC).", "r²SCAN+rVV10 single point, 89 runs: from 11 s (18 atoms, 200 k-points) to 6.2 min (72 atoms, 24 k-points) on 16 vCPUs, summing to 2.4 h.", "r²SCAN+rVV10 single point, 14 runs (18 atoms, 96 k-points): 28 to 81 s each on 4 vCPUs, summing to 12 min.", "Together these used 39 vCPU-hours."]}}